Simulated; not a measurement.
{"material": "amorphous Al₀.₇Sm₀.₃O₁.₅ on GaN", "family": "amorphous insulators on GaN and silicon carbide", "design": {"channel": "GaN", "host": "Al", "guest": "Sm", "share": 0.3, "nitrogen": 0}, "what": "one cell of amorphous Al₀.₇Sm₀.₃O₁.₅", "formula": "Al32Sm14O69", "method": "Quenched from the melt with the learned potential PET-MAD, which also gave the vibrations, and relaxed with its cell in r²SCAN (our DFT code). The gap with vibrations is from one snapshot, so its difference from the gap at rest is noisy. A gap is at Γ. It passes over one filled level for every 20 anions, and up to as many empty ones that are spread over fewer than ten atoms. Our DFT code is version 0.2.0, and VASP is version 6.6.1, in our patched build r10. PET-MAD gives forces in two ways, as the gradient of its energy and by a quicker direct prediction, which needn't agree with it. This cell was quenched with the gradient, and the glasses in the method's own check against measurements with the direct forces. The optical permittivity is from r²SCAN in VASP.", "check_against_measurements": {"summary": "Barriers for holes were compared with 18 photoemission values from three groups, mostly of simple oxides on GaN. A change of insulator within one group's values was 0.63 eV off, against 1.03 eV for predicting no change, but among the metal oxides alone it was hardly better than predicting no change. Barriers for electrons failed the same check (1.6 eV off, no better than no change), and oxynitrides, the interface's own dipole and the other properties are unchecked.", "properties": {"barrier for holes": {"bar": "missed, with an error in a change of 0.63 eV, where 0.5 was allowed and predicting no change gives 1.03", "least_change_taken_as_resolved": "0.65 eV"}}, "failed": {"barrier for electrons": "an error in a change of 1.63 eV, against a bar of 0.50 and 1.60 for predicting no change"}}, "known_limit": "Against 12 measured cases on GaN and SiC, ten of this method's conduction edges were within about 0.8 eV, as often high as low. MgO's was about 3 eV too low, and that of an oxide of Al and Ti 1.5 eV too high. So a change in the barrier for electrons between insulators was no better than predicting none. Where our DFT code holds a lanthanide's 4f shell in the core, it uses pslibrary's PAW files with an added f projector. That projector was set by agreement with VASP, so a repeat in VASP isn't wholly independent.", "caveats": ["The learned potential treated Sm as Y. DFT has Sm with its 4f shell in the core, so the edges leave out any 4f levels.", "By our own rule, a cell is partly crystallised if its cations' strongest Bragg peak is over half a perfect crystal's. Glassy ones have 0.15 to 0.4 of it, and some lie between.", "The hybrid's gaps of these glasses can miss those of real films by about 2 eV either way. Silica's is 9.9 eV against a measured 8.9 (Afanas'ev and Stesmans, 2000), and MgO's barriers on GaN are 2.3 eV for holes and 0.1 for electrons, against a measured 1.2 and 2.8 (Supardan and colleagues, 2019)."], "quench_ps": 13.8, "partly_crystallised": false, "density_g_cm3": 4.453, "optical_permittivity_zz": 3.053, "gap_ev": {"r2scan": 4.396, "hse06": 5.424, "dielectric_dependent_pbe0": 6.897, "dielectric_dependent_pbe0_with_vibrations": 6.875}, "cations": {"Al": {"anions_around": 4.281, "median_bond_angstrom": 1.774}, "Sm": {"anions_around": 6.714, "median_bond_angstrom": 2.386}}, "largest_force_left_ev_angstrom": 0.068, "structure_from_learned_potential": {"lattice_angstrom": [[11.383, 0.0, 0.0], [0.0, 11.383, 0.0], [0.0, 0.0, 11.383]], "sites_fractional": [["Al", 0.9547, 0.4, 0.7847], ["O", 0.3759, 0.9705, 0.551], ["O", 0.2937, 0.6991, 0.5916], ["O", 0.3925, 0.2768, 0.2872], ["O", 0.4476, 0.2899, 0.0457], ["O", 0.9182, 0.703, 0.6815], ["Al", 0.342, 0.5994, 0.4754], ["Al", 0.2987, 0.5007, 0.8166], ["O", 0.1697, 0.5453, 0.4761], ["Sm", 0.5817, 0.8535, 0.5626], ["O", 0.2421, 0.4777, 0.1595], ["O", 0.632, 0.3163, 0.1613], ["Sm", 0.7072, 0.3014, 0.3495], ["Sm", 0.3117, 0.8422, 0.4209], ["Sm", 0.0502, 0.0534, 0.563], ["O", 0.413, 0.8491, 0.2221], ["O", 0.9072, 0.9173, 0.5077], ["Sm", 0.2235, 0.2363, 0.7609], ["O", 0.0411, 0.327, 0.0462], ["O", 0.4795, 0.2487, 0.582], ["Al", 0.9302, 0.1545, 0.8576], ["Al", 0.1431, 0.445, 0.0373], ["O", 0.2242, 0.2265, 0.133], ["O", 0.3384, 0.3949, 0.7138], ["Al", 0.5039, 0.2168, 0.1912], ["Al", 0.178, 0.533, 0.315], ["O", 0.6299, 0.1745, 0.7954], ["O", 0.1378, 0.8667, 0.4941], ["O", 0.2015, 0.6286, 0.7911], ["O", 0.249, 0.7428, 0.0152], ["O", 0.2309, 0.1433, 0.9357], ["O", 0.2272, 0.4095, 0.914], ["O", 0.2716, 0.0155, 0.32], ["O", 0.4751, 0.7013, 0.4589], ["Al", 0.4557, 0.4014, 0.61], ["Al", 0.3381, 0.186, 0.0345], ["O", 0.9555, 0.7098, 0.4566], ["O", 0.7144, 0.6988, 0.5158], ["O", 0.5713, 0.1483, 0.3152], ["Al", 0.9222, 0.5949, 0.3567], ["Al", 0.5568, 0.6165, 0.7593], ["O", 0.8468, 0.1004, 0.7297], ["Sm", 0.0727, 0.3662, 0.5036], ["O", 0.7208, 0.2879, 0.5364], ["O", 0.7276, 0.9422, 0.896], ["O", 0.3033, 0.8638, 0.7864], ["Al", 0.844, 0.7838, 0.5682], ["Al", 0.5706, 0.8378, 0.2309], ["O", 0.954, 0.2192, 0.5476], ["O", 0.402, 0.463, 0.4848], ["Al", 0.5546, 0.4028, 0.0532], ["Al", 0.5202, 0.1471, 0.6912], ["Al", 0.1151, 0.0101, 0.2451], ["Sm", 0.3565, 0.1676, 0.4492], ["O", 0.05, 0.0807, 0.3737], ["Al", 0.7155, 0.0072, 0.7523], ["O", 0.2945, 0.6441, 0.3246], ["O", 0.0697, 0.5794, 0.0156], ["Al", 0.6087, 0.6336, 0.4101], ["Al", 0.7144, 0.6689, 0.1464], ["Al", 0.6996, 0.8842, 0.0355], ["O", 0.6022, 0.0251, 0.645], ["Al", 0.6718, 0.0314, 0.3072], ["O", 0.8222, 0.228, 0.9441], ["O", 0.0464, 0.5899, 0.2632], ["O", 0.4903, 0.5341, 0.0766], ["O", 0.5736, 0.491, 0.6681], ["O", 0.0257, 0.2629, 0.7996], ["O", 0.1633, 0.0338, 0.7219], ["O", 0.7572, 0.8669, 0.6814], ["O", 0.6566, 0.4876, 0.4113], ["O", 0.0427, 0.8671, 0.2614], ["O", 0.4276, 0.087, 0.1194], ["O", 0.1654, 0.3725, 0.3367], ["O", 0.384, 0.1106, 0.7515], ["O", 0.0197, 0.0708, 0.9443], ["Al", 0.3392, 0.9791, 0.1832], ["O", 0.0165, 0.1104, 0.1668], ["Sm", 0.8566, 0.3606, 0.0849], ["Sm", 0.9887, 0.7253, 0.1324], ["Sm", 0.1678, 0.9446, 0.9165], ["O", 0.6097, 0.688, 0.2665], ["O", 0.8829, 0.4756, 0.8991], ["Sm", 0.8437, 0.7784, 0.8384], ["Sm", 0.0941, 0.6491, 0.6145], ["O", 0.6695, 0.9591, 0.168], ["O", 0.6443, 0.4005, 0.9198], ["O", 0.4157, 0.6008, 0.8252], ["O", 0.8143, 0.7726, 0.0445], ["O", 0.8114, 0.3433, 0.7307], ["O", 0.2031, 0.976, 0.1102], ["O", 0.8833, 0.2989, 0.2611], ["O", 0.7426, 0.5332, 0.0765], ["Al", 0.7404, 0.5254, 0.9238], ["Al", 0.9356, 0.1544, 0.2931], ["O", 0.9051, 0.4749, 0.4502], ["O", 0.507, 0.752, 0.7044], ["Sm", 0.754, 0.4829, 0.5745], ["O", 0.2038, 0.2129, 0.5568], ["Al", 0.8249, 0.2228, 0.6241], ["O", 0.6017, 0.9091, 0.3725], ["Al", 0.0961, 0.1754, 0.0476], ["Al", 0.0088, 0.8493, 0.4117], ["Al", 0.1422, 0.6806, 0.9257], ["Al", 0.7153, 0.2847, 0.848], ["O", 0.6944, 0.6361, 0.8312], ["O", 0.0329, 0.4679, 0.6732], ["O", 0.5963, 0.7745, 0.0777], ["O", 0.8391, 0.6635, 0.2452], ["Al", 0.3524, 0.726, 0.7368], ["Sm", 0.3755, 0.6596, 0.1352], ["O", 0.7992, 0.1034, 0.3399], ["Al", 0.3107, 0.987, 0.6929], ["Al", 0.2654, 0.3366, 0.2293], ["O", 0.0345, 0.7938, 0.9136]]}, "structure_after_r2scan": {"lattice_angstrom": [[11.381, -0.156, 0.073], [-0.156, 11.292, 0.023], [0.073, 0.023, 11.819]], "sites_fractional": [["Al", 0.9402, 0.4044, 0.7741], ["O", 0.3822, 0.9428, 0.5636], ["O", 0.2998, 0.6789, 0.5965], ["O", 0.4097, 0.3025, 0.2673], ["O", 0.4609, 0.2857, 0.0434], ["O", 0.9106, 0.7085, 0.6782], ["Al", 0.3443, 0.589, 0.4757], ["Al", 0.2931, 0.5043, 0.8207], ["O", 0.1684, 0.539, 0.4724], ["Sm", 0.5805, 0.8704, 0.5581], ["O", 0.2356, 0.4777, 0.1573], ["O", 0.6463, 0.3236, 0.1549], ["Sm", 0.7245, 0.3153, 0.3537], ["Sm", 0.3156, 0.8387, 0.4174], ["Sm", 0.0545, 0.0514, 0.5564], ["O", 0.4119, 0.8475, 0.2219], ["O", 0.909, 0.9095, 0.5031], ["Sm", 0.2221, 0.2324, 0.7657], ["O", 0.0456, 0.3168, 0.0435], ["O", 0.4849, 0.2607, 0.6009], ["Al", 0.9317, 0.1623, 0.8616], ["Al", 0.1439, 0.4397, 0.0369], ["O", 0.2289, 0.2239, 0.132], ["O", 0.3369, 0.4011, 0.7212], ["Al", 0.5162, 0.223, 0.187], ["Al", 0.1835, 0.5279, 0.3161], ["O", 0.6194, 0.1637, 0.8127], ["O", 0.1349, 0.8444, 0.498], ["O", 0.1775, 0.607, 0.7941], ["O", 0.2379, 0.7356, 0.0065], ["O", 0.2425, 0.1378, 0.9411], ["O", 0.2373, 0.4106, 0.9239], ["O", 0.2671, 0.0098, 0.3189], ["O", 0.4761, 0.693, 0.458], ["Al", 0.4592, 0.4107, 0.6279], ["Al", 0.3462, 0.1833, 0.039], ["O", 0.9468, 0.6915, 0.4531], ["O", 0.7118, 0.7114, 0.5162], ["O", 0.5778, 0.1613, 0.3108], ["Al", 0.9222, 0.5844, 0.3467], ["Al", 0.5556, 0.6255, 0.7633], ["O", 0.8424, 0.1042, 0.745], ["Sm", 0.0574, 0.3563, 0.4901], ["O", 0.7241, 0.2922, 0.5403], ["O", 0.717, 0.9394, 0.9002], ["O", 0.298, 0.8543, 0.7808], ["Al", 0.8356, 0.7911, 0.5763], ["Al", 0.5696, 0.8401, 0.2302], ["O", 0.9424, 0.2069, 0.5578], ["O", 0.3961, 0.4458, 0.4978], ["Al", 0.5643, 0.4059, 0.0516], ["Al", 0.5219, 0.1498, 0.697], ["Al", 0.119, 0.009, 0.2506], ["Sm", 0.3572, 0.2485, 0.4489], ["O", 0.0548, 0.0976, 0.3675], ["Al", 0.7104, 0.0108, 0.7628], ["O", 0.3048, 0.6311, 0.3267], ["O", 0.0603, 0.5673, 0.021], ["Al", 0.6145, 0.6424, 0.411], ["Al", 0.7157, 0.6711, 0.1443], ["Al", 0.694, 0.8868, 0.0392], ["O", 0.6183, 0.0448, 0.6429], ["Al", 0.6683, 0.0387, 0.3006], ["O", 0.8227, 0.2315, 0.9464], ["O", 0.054, 0.5859, 0.2666], ["O", 0.4909, 0.5316, 0.0739], ["O", 0.5754, 0.5036, 0.6733], ["O", 0.0221, 0.2769, 0.7985], ["O", 0.1639, 0.0282, 0.7178], ["O", 0.7562, 0.8758, 0.6863], ["O", 0.655, 0.4959, 0.4196], ["O", 0.0453, 0.8645, 0.2748], ["O", 0.4302, 0.0889, 0.1285], ["O", 0.1972, 0.3649, 0.3423], ["O", 0.3847, 0.1019, 0.7464], ["O", 0.0248, 0.0768, 0.9394], ["Al", 0.3394, 0.9788, 0.1892], ["O", 0.0197, 0.095, 0.163], ["Sm", 0.8598, 0.3707, 0.0837], ["Sm", 0.9952, 0.7292, 0.1325], ["Sm", 0.1761, 0.9352, 0.9207], ["O", 0.6246, 0.6978, 0.2709], ["O", 0.8802, 0.4917, 0.8816], ["Sm", 0.8411, 0.7817, 0.8415], ["Sm", 0.0916, 0.6501, 0.6111], ["O", 0.6649, 0.9647, 0.1663], ["O", 0.6439, 0.3986, 0.9171], ["O", 0.4086, 0.6107, 0.8206], ["O", 0.8114, 0.7826, 0.0563], ["O", 0.798, 0.3354, 0.7375], ["O", 0.2053, 0.968, 0.1156], ["O", 0.8991, 0.2951, 0.2512], ["O", 0.7351, 0.5405, 0.0634], ["Al", 0.7371, 0.5272, 0.9172], ["Al", 0.9382, 0.148, 0.2809], ["O", 0.8893, 0.4552, 0.4227], ["O", 0.514, 0.7589, 0.7026], ["Sm", 0.7656, 0.4924, 0.5788], ["O", 0.1966, 0.224, 0.5623], ["Al", 0.8133, 0.2171, 0.6322], ["O", 0.5916, 0.9169, 0.3654], ["Al", 0.0996, 0.1679, 0.0494], ["Al", 0.0073, 0.8312, 0.4159], ["Al", 0.129, 0.6667, 0.9234], ["Al", 0.7107, 0.2763, 0.8561], ["O", 0.6866, 0.6428, 0.838], ["O", 0.9854, 0.4683, 0.6454], ["O", 0.5904, 0.7732, 0.0836], ["O", 0.8431, 0.6413, 0.2329], ["Al", 0.3616, 0.7293, 0.7253], ["Sm", 0.3741, 0.6601, 0.1267], ["O", 0.8026, 0.0992, 0.3332], ["Al", 0.3093, 0.9792, 0.6903], ["Al", 0.2747, 0.3402, 0.2166], ["O", 0.0296, 0.7854, 0.9165]]}, "run_times": ["r²SCAN and HSE06 on the channel's crystal in our DFT code (4 atoms): 11 s on 16 vCPUs (Intel Xeon).", "melt and quench of the insulator on the channel with PET-MAD, 10 runs (302 atoms): 640 to 1,738 s each on 16 vCPUs (AMD EPYC, Intel Xeon).", "r²SCAN relaxation of the stack in our DFT code, 10 runs (392 atoms): 414 to 1,351 s each on 16 vCPUs (Intel Xeon).", "melt, quench and vibrations of the glass with PET-MAD, on its energy's gradient, 6 runs (115 atoms): 4,129 to 4,262 s each on 4 vCPUs (AMD EPYC).", "r²SCAN relaxation of the glass in our DFT code, 6 runs (115 atoms): 127 to 180 s each on 16 vCPUs (AMD EPYC, Intel Xeon).", "levels of the glass in our DFT code, once with HSE06 and twice with dielectric-dependent PBE0, 6 runs (115 atoms): 174 to 303 s each on 16 vCPUs (AMD EPYC, Intel Xeon)."]}